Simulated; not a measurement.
{"formula": "Au2ZnGa", "space_group": "P4/mmm", "property": "relaxed structure and formation energy", "method": {"name": "r²SCAN", "program": "dft", "known_error": "On alloys and other crystals with few anions or none in our tests, it missed measured formation enthalpies by 0.05 eV per atom and volumes by 1.5% on average. Its competing phases and elements may have used any of our builds. Put on one zero, their energies agreed within 0.13 meV per atom in nine of ten, but about one magnetic run in fifty ended in another state."}, "notes": ["The values with spin–orbit coupling rest on a further run, with no atom moved. All the others leave it out.", "The hull is built from a list of measured and predicted phases of these elements, in the same method. Most of those were relaxed by a learned potential and then loosely by DFT, which in a few left the potential's cell as it was.", "In our tests the cohesive energies of 22 transition metals missed by 0.4 eV per atom on average, and a compound carries its elements' errors in proportion.", "The states at the Fermi level are averaged over about 0.1 eV.", "The formation energy is relative to fcc Au, hcp Zn and α-Ga."], "caution": "Some of these results are doubtful; see the notes after them.", "values": {"formation_energy_eV_per_atom": -0.116, "energy_above_hull_meV_per_atom": 109, "cohesive_energy_eV_per_atom": 2.91, "band_gap_eV": 0.0, "states_at_fermi_level_per_eV_per_atom": 0.26, "unenhanced_sommerfeld_coefficient_mJ_per_K2_per_mol_of_atoms": 0.61, "density_g_per_cm3": 13.33, "volume_Å3_per_atom": 16.48, "magnetic_order": "none", "formation_energy_with_spin_orbit_eV_per_atom": -0.121, "band_gap_with_spin_orbit_eV": 0.0, "states_at_fermi_level_with_spin_orbit_per_eV_per_atom": 0.27, "dimensions_of_bonding": 3, "is_polar": false, "nearest_neighbours_Å": {"Au–Zn": 2.78, "Au–Ga": 2.81}, "neighbours": {"Au": "4 Zn at 2.78 Å, 4 Ga at 2.81 Å and 2 Au at 2.81 and 2.93 Å", "Zn": "8 Au at 2.78 Å and 2 Ga at 2.87 Å", "Ga": "8 Au at 2.81 Å and 2 Zn at 2.87 Å"}, "shortest_distances_of_other_pairs_Å": {"Zn–Zn": 3.39, "Ga–Ga": 3.39}, "lowest_mixture_of_other_formulas": [{"formula": "AuGa", "space_group": "Pnma", "share_of_atoms": 0.5, "formation_energy_eV_per_atom": -0.219, "structure_is_from": "the Materials Project"}, {"formula": "AuZn", "space_group": "P2_13", "share_of_atoms": 0.5, "formation_energy_eV_per_atom": -0.232, "structure_is_by_analogy": true}], "energy_above_that_mixture_meV_per_atom": 109}, "structure": {"cell": {"a": 3.388, "c": 5.743}, "sites": [["Au", "2g", 0, 0, 0.2446], ["Zn", "1c", 0.5, 0.5, 0], ["Ga", "1d", 0.5, 0.5, 0.5]], "relaxed_in": "r²SCAN", "before_relaxation": {"source": "a calculated one from the Alexandria database", "space_group": "P4/mmm", "cell": {"a": 3.181, "c": 6.717}, "sites": [["Au", "2g", 0, 0, 0.239], ["Zn", "1c", 0.5, 0.5, 0], ["Ga", "1d", 0.5, 0.5, 0.5]]}}, "notes_on_the_results": {"notes": ["DFT reaches this structure both by itself and after a learned potential has taken the relaxation's first steps. No distortion of lower symmetry was looked for, except any that an order of spins or orbitals brings, so the crystal may be unstable against one.", "The crystal's relaxation moved far from the starting structure.", "Another structure of this formula, one built by analogy with a form of MgAu₂Ga, in space group P6_3/mmc, lies 22 meV per atom below the crystal. That structure has a formation energy of −0.138 eV per atom and 17.4 Å³ per atom, and is listed with 8 atoms in its primitive cell. On its own mesh of k-points, that structure's gap is zero in r²SCAN.", "The AuZn in the mixture lies 10 meV per atom below a measured form, which is in space group Pm-3m (COD 1510322).", "No lower state came from starting with parallel spins."]}, "run_times": {"relaxation_and_ground_state": ["The learned potential PET-MAD, first guess at the structure, which DFT may not use (4 atoms): 17 s on 4 vCPUs (AMD EPYC).", "r²SCAN single point, 8 runs (4 atoms): from 4 s (486 k-points, light settings) to 11 s (486 k-points, spin-polarised, light settings) on 4 vCPUs (Intel Xeon), summing to 62 s.", "r²SCAN relaxation, 5 runs (4 atoms): from 7 s (576 k-points, 2 steps) to 37 s (588 k-points, 18 steps) on 4 vCPUs (Intel Xeon), summing to 84 s.", "r²SCAN relaxation, 2 runs (4 atoms): 9 s (3,136 k-points, 7 steps) and 20 s (3,150 k-points, 11 steps) on 16 vCPUs.", "r²SCAN single point with band energies (4 atoms, 640 k-points, bands at 288 k-points): 9 s on 4 vCPUs (Intel Xeon).", "r²SCAN single point with density of states (4 atoms, 2,250 k-points): 15 s on 4 vCPUs (Intel Xeon).", "r²SCAN+SOC single point with density of states (4 atoms, 2,250 k-points): 21 s on 16 vCPUs (Intel Xeon).", "Together these used 26 vCPU-minutes."]}}